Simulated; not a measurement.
{"formula": "CuGeO3", "space_group": "Pmma", "property": "Bader charges", "method": {"name": "r²SCAN+U (U = 3 eV on Cu), with Bader's analysis of the density", "program": "our DFT code", "known_error": "In our tests on over 100 crystals, our DFT code's and VASP's mean charges of an element differed by 0.01 e in the median, and by about 0.3 e at most, in perchlorates, where our DFT code's match a calculation with all the electrons."}, "notes": ["A Bader charge is not an oxidation state: in a salt it's usually smaller, and in an alloy it also counts how the atoms share the space.", "Our own script averages the atoms' charges, and gives any maximum of the density on a bond between two like atoms of a non-metal or metalloid to those atoms.", "The remaining notes are on the crystal's structure and ground state.", "In our tests on ten oxides and oxychlorides of divalent Cu, the gap in r²SCAN with a U missed measured ones by 0.4 eV on average, and was from 1.0 too narrow to 0.4 too wide.", "r²SCAN+U can choose the wrong magnetic order, or give one to a crystal that really has none."], "values": {"mean_charges_e": {"Cu": 1.27, "Ge": 2.47, "O": -1.25}, "mean_basin_volumes_Å3": {"Cu": 10.5, "Ge": 7.7, "O": 14.1}}, "structure": {"cell": {"a": 8.473, "b": 2.949, "c": 4.831}, "sites": [["Cu", "2a", 0, 0, 0], ["Ge", "2f", 0.25, 0.5, 0.4248], ["O", "2e", 0.25, 0, 0.6311], ["O", "4j", 0.0818, 0.5, 0.2168]], "relaxed_in": "r²SCAN+U (U = 3 eV on Cu)", "starting_structure": "a calculated one from the Open Quantum Materials Database"}, "ground_state": {"method": "r²SCAN+U", "program": "our DFT code", "energy_above_hull_meV_per_atom": 19, "magnetic_order": "antiferromagnetic"}, "notes_on_the_results": {"notes": ["The remaining notes are on the crystal's structure and ground state.", "The crystal's relaxation began in space group P2_1/c with 20 atoms in the primitive cell, and ended within 0.03 Å of the higher symmetry of space group Pmma."]}, "run_times": {"this_property": ["Our DFT code, r²SCAN+U single point with Bader charges (20 atoms, 180 k-points, spin-polarised): 38 s on 16 vCPUs (Intel Xeon)."]}}